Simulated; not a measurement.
{"formula": "Mg2FeB6", "space_group": "Pbam", "property": "plasma frequency and Fermi velocity", "method": {"name": "r²SCAN", "program": "The DFT code and BoltzTraP2 26.3.1", "known_error": "In our tests on 28 metals, its plasma frequencies missed the measured ones by 13% in the median and were mostly too high, most of all in the magnets Fe and FeSn, at 1.7 and 2.6 times the measured."}, "notes": ["BoltzTraP2 interpolated the bands from 810 irreducible k-points. The sums over the Fermi surface are at 300 K, without spin–orbit coupling. The plasma frequency is Drude's, unscreened. All electrons are taken to have one mean free path λ, which isn't calculated. Correlations that make electrons heavier are left out.", "These are the figures of the magnetic order that is given, and can change much with that order.", "The remaining notes are on the crystal's structure and ground state.", "r²SCAN puts the magnetic metals Cr, Fe and Co too low in energy beside many of their compounds, so one that has been made can seem unstable, most of all where that element is among its competing phases.", "r²SCAN can give a metal moments that are too large, or that the real one lacks, and can choose the wrong order."], "structure": {"cell": {"a": 8.781, "b": 10.976, "c": 3.267}, "sites": [["Mg", "4g", 0.0572, 0.1325, 0], ["Mg", "4g", 0.1719, 0.4142, 0], ["Fe", "4g", 0.1422, 0.6806, 0], ["B", "4h", 0.0174, 0.2891, 0.5], ["B", "4h", 0.0556, 0.5658, 0.5], ["B", "4h", 0.0956, 0.9739, 0.5], ["B", "4h", 0.1314, 0.8172, 0.5], ["B", "4h", 0.2048, 0.238, 0.5], ["B", "4h", 0.2469, 0.081, 0.5]], "relaxed_in": "r²SCAN", "starting_structure": "a calculated one from the Open Quantum Materials Database"}, "values": {"plasma_frequency_eV": 2.56, "rms_fermi_velocity_1e5_m_per_s": 3.35, "resistivity_times_mean_free_path_1e-16_ohm_m2": 26.3, "lowest_plasma_frequency_eV": 1.18, "highest_plasma_frequency_eV": 4.0, "resistivity_times_mean_free_path_along_best_axis_1e-16_ohm_m2": 11.1, "resistivity_times_mean_free_path_along_worst_axis_1e-16_ohm_m2": 117}, "ground_state": {"method": "r²SCAN", "program": "dft", "energy_above_hull_meV_per_atom": 1, "magnetic_order": "antiferromagnetic"}, "notes_on_the_results": {"notes": ["The plasma frequency is 4.00 eV along c, 1.53 along b and 1.18 along a, with a root mean square of 2.56. On their own k-mesh, these sums have 0.20 states per eV and atom at the Fermi level.", "The resistivity times λ is 11.1 × 10⁻¹⁶ Ω m² along c, 67.2 along b and 117 along a, with a harmonic mean of 26.3."]}, "run_times": {"this_property": ["r²SCAN single point with band energies, 8 runs (36 atoms, 264 k-points, spin-polarised): from 97 s (bands at 56 k-points) to 6.1 min (bands at 320 k-points) on 16 vCPUs (Intel Xeon), summing to 30 min.", "BoltzTraP2, band interpolation and Boltzmann transport, 4 runs (36 atoms, 18 bands): from 3 s (56 irreducible k-points) to 12 s (810 irreducible k-points) on 4 vCPUs, summing to 26 s.", "Together these used 8.1 vCPU-hours."]}}